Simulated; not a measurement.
{"formula": "Zr2NiSb2", "space_group": "P6_3/mmc", "property": "plasma frequency and Fermi velocity", "method": {"name": "r²SCAN", "program": "The DFT code and BoltzTraP2 26.3.1", "known_error": "In our tests on 28 metals, its plasma frequencies missed the measured ones by 13% in the median and were mostly too high, most of all in the magnets Fe and FeSn, at 1.7 and 2.6 times the measured."}, "notes": ["BoltzTraP2 interpolated the bands from 576 irreducible k-points. The sums over the Fermi surface are at 300 K, without spin–orbit coupling. The plasma frequency is Drude's, unscreened. All electrons are taken to have one mean free path λ, which isn't calculated. Correlations that make electrons heavier are left out."], "values": {"plasma_frequency_eV": 2.11, "rms_fermi_velocity_1e5_m_per_s": 4.02, "resistivity_times_mean_free_path_1e-16_ohm_m2": 47.7, "lowest_plasma_frequency_eV": 1.81, "highest_plasma_frequency_eV": 2.6, "resistivity_times_mean_free_path_along_best_axis_1e-16_ohm_m2": 32.8, "resistivity_times_mean_free_path_along_worst_axis_1e-16_ohm_m2": 61.7}, "structure": {"cell": {"a": 4.233, "c": 13.369}, "sites": [["Zr", "4f", "1/3", "2/3", 0.617], ["Ni", "2b", 0, 0, 0.25], ["Sb", "2a", 0, 0, 0], ["Sb", "2c", "1/3", "2/3", 0.25]], "relaxed_in": "r²SCAN", "starting_structure": "a calculated one from the Alexandria database"}, "ground_state": {"method": "r²SCAN", "program": "dft", "energy_above_hull_meV_per_atom": 78, "magnetic_order": "none"}, "notes_on_the_results": {"notes": ["The plasma frequency is 1.81 eV in the ab plane and 2.60 along c, with a root mean square of 2.11. On their own k-mesh, these sums have 0.22 states per eV and atom at the Fermi level.", "The resistivity times λ is 61.7 × 10⁻¹⁶ Ω m² in the ab plane and 32.8 along c, with a harmonic mean of 47.7."]}, "run_times": {"this_property": ["r²SCAN single point with band energies, 2 runs (10 atoms, 243 k-points): 14 s (bands at 48 k-points) and 20 s (bands at 90 k-points) on 4 vCPUs (AMD EPYC).", "r²SCAN single point with band energies, 5 runs (10 atoms, 243 k-points): from 13 s (bands at 208 k-points) to 21 s (bands at 576 k-points) on 16 vCPUs (AMD EPYC), summing to 88 s.", "BoltzTraP2, band interpolation and Boltzmann transport, 4 runs (10 atoms, 11 bands): from 3 s (48 irreducible k-points) to 6 s (576 irreducible k-points) on 4 vCPUs (Intel Xeon), summing to 15 s.", "Together these used 27 vCPU-minutes."]}}